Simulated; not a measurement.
{"property": "segregation of a dopant, solute or vacancy to a planar fault", "host": "Cu", "host_structure": "fcc", "fault": "extrinsic stacking fault on (1 1 1)", "guest": "W on a site of Cu", "series": ["Guests on sites of Cu at the extrinsic stacking fault on (1 1 1) in fcc Cu"], "definition": "A segregation energy is that of the cell with the guest at a site, less that with it at the reference, 12.4 Å from the fault's middle. A negative one means that the fault binds the guest.", "method": "r²SCAN, with plane waves and PAW, in a fixed periodic cell of 156 sites, in which the faults lie 27 Å apart and the guest 8.8 Å from its images. The learned potential PET-MAD, which knows no charge, relaxed 15 starts, with the guest or its neighbours pushed off each site. r²SCAN relaxed every atom, from each ideal site, keeping each start's symmetry. The plane waves faded out smoothly about a cutoff of 450 eV, with Gaussian smearing of 0.2 eV, and energies are taken to zero width. It was relaxed on 4×4×1 k-points, and its energy is on 7×7×2. The DFT code's search for lower electronic states ran on each final structure, on the coarser mesh, and included magnetic ones. PBEsol and RPBE repeated the main sites as single points on r²SCAN's structures, at 360 and 360 eV. The structures were scaled by 0.997 for PBEsol and 1.027 for RPBE, which brings the pure host to that functional's own volume. There is no spin–orbit coupling, and no vibration or temperature. Neighbours are listed out to 3.08 Å, or to 1.22 times the nearest one's distance if that is more.", "known_errors": "No segregation energy has been checked directly. The changes that they imply in an intrinsic fault's energy missed their check against four measured alloys of Cu and Ag, with 5 to 10% of solute: all fell, as measured, but the median error was 75% (8 mJ/m²), and the three of Cu fell too far. Wider or longer cells, or denser k-meshes, moved the energies of ten substitutional solutes in nonmagnetic elemental metals by 0.005 eV (5%) on average, and at most by 0.02. Larger cells weren't tried in compounds. A search with three times the starts and no symmetry changed one of 13 cases drawn at random, none of them an interstitial, by over 0.01 eV. That was Ni in TiN, by 0.06, which can leave its site in several directions. A metal's expansion is an estimate, corrected by the finer mesh's stress and a guessed stiffness, and can differ by 0.05 Å from its relaxed structure's.", "segregation_energy_on_the_site_nearest_the_fault's_middle_eV": {"r2SCAN": -0.004, "PBEsol": -0.002, "RPBE": 0.003}, "agreement": "Every method is within 0.01 of zero.", "lowest_site_near_the_fault": {"height_ang": -4.14, "segregation_energy_eV": {"r2SCAN": -0.01, "PBEsol": -0.009, "RPBE": -0.005}}, "sites": [{"height_ang": 0.0, "segregation_energy_eV": {"r2SCAN": -0.004, "PBEsol": -0.002, "RPBE": 0.003}, "r2SCAN": {"without_the_guest": {"stacking": "cubic", "neighbours_ang": "12 Cu at 2.529", "bader_charge_e": 0.0}, "neighbours_ang": "6 Cu at 2.563, 6 Cu at 2.574", "move_off_the_site_ang": 0.0, "bader_charge_e": 0.59, "segregation_on_the_coarser_mesh_eV": 0.024}}, {"height_ang": -2.07, "segregation_energy_eV": {"r2SCAN": 0.062, "PBEsol": 0.051, "RPBE": 0.056}, "r2SCAN": {"without_the_guest": {"stacking": "hexagonal", "neighbours_ang": "12 Cu at 2.530", "bader_charge_e": 0.0}, "neighbours_ang": "6 Cu at 2.563, 6 Cu at 2.581", "move_off_the_site_ang": 0.0, "bader_charge_e": 0.59, "segregation_on_the_coarser_mesh_eV": 0.088}}, {"height_ang": -4.14, "segregation_energy_eV": {"r2SCAN": -0.01, "PBEsol": -0.009, "RPBE": -0.005}, "r2SCAN": {"without_the_guest": {"stacking": "cubic", "neighbours_ang": "9 Cu at 2.528, 3 Cu at 2.532", "bader_charge_e": 0.0}, "neighbours_ang": "6 Cu at 2.564, 6 Cu at 2.573", "move_off_the_site_ang": 0.0, "bader_charge_e": 0.58, "segregation_on_the_coarser_mesh_eV": -0.002}}, {"height_ang": -10.33, "segregation_energy_eV": {"r2SCAN": -0.001}, "r2SCAN": {"without_the_guest": {"stacking": "cubic", "neighbours_ang": "12 Cu at 2.528", "bader_charge_e": 0.0}, "neighbours_ang": "6 Cu at 2.564, 6 Cu at 2.572", "move_off_the_site_ang": 0.0, "bader_charge_e": 0.58, "segregation_on_the_coarser_mesh_eV": -0.007}}, {"height_ang": -12.39, "role": "the reference", "stands_at_eV": 0.0, "r2SCAN": {"without_the_guest": {"stacking": "cubic", "neighbours_ang": "12 Cu at 2.528", "bader_charge_e": 0.0}, "neighbours_ang": "6 Cu at 2.564, 6 Cu at 2.572", "move_off_the_site_ang": 0.0, "bader_charge_e": 0.58}}], "change_in_the_fault's_energy_for_each_percent_of_those_sites_mJ_per_m2": {"about": "It's an estimate for dilute guests spread at random, with no segregation. One part sums the energies on the 5 atomic planes of Cu nearest the fault, and is uncertain by about 0.7, from the reference alone. The other is from the fault's own stress, as each per cent changes the lattice by +0.168%, taken as alike along all axes.", "r2SCAN": 3.4, "its_parts": {"from_the_sites": 2.9, "from_the_lattice": 0.5}}, "relaxation_volume_at_the_reference_from_the_cell's_pressure_r2SCAN_ang3": 5.8, "clean_fault_r2SCAN": {"energy_mJ_per_m2": 52.7, "expansion_along_the_normal_ang": 0.01, "volume_for_each_site_ang3": 11.43}, "perfect_crystal_r2SCAN": {"space_group": "Fm-3m (225)", "unstrained_cell_to_which_the_indices_refer": {"a_ang": 3.576, "b_ang": 3.576, "c_ang": 3.576, "alpha": 90.0, "beta": 90.0, "gamma": 90.0}, "bulk_modulus_at_fixed_shape_and_sites_GPa": 162}, "structures_r2SCAN": {"about": "The atoms are those nearest the guest, in Å from it, with z along the fault's normal.", "cell_ang": [[7.585, -4.379, 0.0], [0.0, 8.759, 0.0], [0.0, 0.0, 26.848]], "at_a_height_of_0.0_ang": ["W 0.000 0.000 0.000", "Cu 1.281 2.219 0.000", "Cu 2.563 0.000 0.000", "Cu -1.281 -2.219 0.000", "Cu 1.281 -2.219 0.000", "Cu -2.563 0.000 0.000", "Cu -1.281 2.219 0.000", "Cu -1.283 -0.741 -2.105", "Cu 0.000 1.481 -2.105", "Cu -1.283 0.741 2.105", "Cu 1.283 -0.741 -2.105", "Cu 0.000 -1.481 2.105", "Cu 1.283 0.741 2.105", "Cu -2.525 -1.458 2.077", "Cu 2.525 1.458 -2.077", "Cu 2.525 -1.458 2.077", "Cu 0.000 -2.916 -2.077", "Cu 0.000 2.916 2.077", "Cu -2.525 1.458 -2.077", "Cu 0.000 0.000 -4.155", "Cu 0.000 0.000 4.155", "Cu 3.793 2.190 0.000", "Cu 0.000 4.379 0.000", "Cu 3.793 -2.190 0.000", "Cu -1.264 3.659 -2.075", "Cu -2.537 2.924 2.075", "Cu 2.537 -2.924 -2.075", "Cu 1.264 -3.659 2.075"], "at_the_reference": ["W 0.000 0.000 0.000", "Cu 1.282 2.220 0.000", "Cu 2.564 0.000 0.000", "Cu -1.282 -2.220 0.000", "Cu 1.282 -2.220 0.000", "Cu -2.564 0.000 0.000", "Cu -1.282 2.220 0.000", "Cu 1.283 0.741 -2.102", "Cu -1.283 -0.741 2.103", "Cu 1.283 -0.741 2.103", "Cu 0.000 -1.481 -2.102", "Cu 0.000 1.481 2.103", "Cu -1.283 0.741 -2.102", "Cu 2.525 1.458 2.071", "Cu -2.525 -1.458 -2.071", "Cu 0.000 -2.915 2.071", "Cu 2.525 -1.458 -2.071", "Cu -2.525 1.458 2.071", "Cu 0.000 2.915 -2.071", "Cu 3.792 2.190 0.000", "Cu 0.000 -4.379 0.000", "Cu -3.792 2.190 0.000", "Cu 2.539 -2.925 2.074", "Cu 1.264 -3.661 -2.075", "Cu -1.264 3.661 2.074", "Cu -2.539 2.925 -2.075", "Cu 1.264 0.730 4.150", "Cu 0.000 -1.460 4.150", "Cu -1.264 0.730 4.150", "Cu -1.264 -0.730 -4.150"]}, "run_times": ["r²SCAN relaxation of the perfect crystal, in the DFT code (1 atoms): 12 s on 8 vCPUs (AMD EPYC).", "r²SCAN relaxation of a fault, with single points of it and of the perfect crystal, in the DFT code (13 atoms): 270 s on 16 vCPUs (AMD EPYC).", "a search of a guest's sites and forms on the learned potential PET-MAD (156 atoms): 84 s on 16 vCPUs (AMD EPYC).", "r²SCAN runs of the wide cell without a guest, in the DFT code, 2 runs (156 atoms): 149 to 492 s each on 16 vCPUs (Intel Xeon).", "r²SCAN relaxation and single point of a guest at one site, in the DFT code, 5 runs (156 atoms): 2,092 to 3,543 s each on 16 vCPUs (AMD EPYC 9755, Intel Xeon).", "PBEsol search for the perfect crystal's volume, in the DFT code (1 atoms): 4 s on 8 vCPUs (AMD EPYC).", "PBEsol single points on r²SCAN's structures, in the DFT code, 4 runs (156 atoms): 996 to 1,767 s each on 16 vCPUs (Intel Xeon, Intel Xeon 6975P-C).", "RPBE search for the perfect crystal's volume, in the DFT code (1 atoms): 6 s on 8 vCPUs (AMD EPYC).", "RPBE single points on r²SCAN's structures, in the DFT code, 4 runs (156 atoms): 231 to 985 s each on 16 vCPUs (AMD EPYC 9755, AMD EPYC 9R45, Intel Xeon Platinum 8488C)."]}